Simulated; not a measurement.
{"formula": "Rb2K2BeP2", "space_group": "R-3m", "property": "refractive index and optical absorption", "method": {"name": "r²SCAN+rVV10 by independent particles, moved to HSE06's gap, without excitons, local fields, phonons or spin–orbit coupling", "program": "dft", "known_error": "In our tests on 54 crystals with direct gaps over 1.2 eV, it missed the refractive index measured below the gap by 3% on average, while Abbe numbers were about a quarter too high, and absorption near the edge was often only half the measured."}, "notes": ["The onsets share the error of HSE06's gap. In our tests on 150 semiconductors to which it gave 1 to 4 eV, HSE06 missed the measured gap by 0.3 eV on average, and was up to about 1 eV too narrow in ionic ones.", "The remaining notes are on the crystal's structure and ground state.", "The gap in r²SCAN+rVV10 is typically 20 to 30% too narrow, by our tests."], "caution": "Some of these results are doubtful; see the notes after them.", "values": {"refractive_index_at_long_wavelengths": 2.13, "electronic_permittivity": 4.52, "refractive_index_at_589_nm": 2.4, "refractive_index_at_589_nm_by_polarisation": {"across c": 2.24, "along c": 2.71}, "birefringence_at_long_wavelengths": 0.286, "birefringence_at_589_nm": 0.476, "abbe_number": null, "onset_of_direct_absorption_at_1_per_μm_eV": 2.47, "onset_above_band_gap_eV": 0.78, "onset_of_direct_absorption_at_10_per_μm_eV": 2.79, "direct_absorption_at_589_nm_per_μm": 0.19, "efficiency_of_an_ideal_solar_cell_0.5_μm_thick_by_direct_absorption_percent": 10.8}, "structure": {"cell": {"a": 5.596, "c": 26.03}, "sites": [["Rb", "6c", 0, 0, 0.208], ["K", "6c", 0, 0, 0.3735], ["Be", "3a", 0, 0, 0], ["P", "6c", 0, 0, 0.0762]], "relaxed_in": "r²SCAN+rVV10", "starting_structure": "a calculated one, made by putting other elements into a structure from the Materials Project or the Crystallography Open Database and relaxing it with the learned potential PET-OMat"}, "ground_state": {"method": "r²SCAN+rVV10", "program": "dft", "energy_above_hull_meV_per_atom": 1, "magnetic_order": "none"}, "notes_on_the_results": {"notes": ["Every transition is moved up by 0.37 eV, which makes the least direct gap 1.79 eV, as in HSE06. The band gap in HSE06 is 1.69 eV, and without phonons nothing is absorbed between the two.", "The transition across r²SCAN+rVV10's least direct gap, at Γ, is forbidden or nearly so: its Kane energy 2|p|²/m is under 0.01 eV. The first transition at that point whose mean Kane energy is 1 eV or more lies 0.89 eV higher.", "Direct absorption that is under 1 per μm, but can still matter in a thick piece, begins at the least direct gap of 1.79 eV.", "Up to 9 eV, the mean ε₂, smoothed by 0.1 eV, has peaks of 5.3 at 3.0 eV, 8.9 at 3.8 eV, 4.4 at 5.6 eV and 4.8 at 6.1 eV.", "Light of 589 nm lies above the direct gap, so the index there is the real part of a complex one, which we haven't tested and which can change fast with the wavelength. The mean index rises by 0.3790 from 656 to 486 nm, for an Abbe number of 3.7, which doesn't count, since the crystal absorbs at or near those wavelengths.", "Sunlight (AM1.5G) offers 22.9 mA/cm² above the band gap of 1.69 eV, of which a film 500 nm thick on a mirror, with no reflection at its front, absorbs 8.6 by direct transitions. With only the radiative loss of a perfect absorber with that gap, a film's efficiency would be 10.8%."]}, "run_times": {"this_property": ["HSE06 single point with band energies (7 atoms, 64 k-points, bands at 2 k-points): 13 s on 16 vCPUs (AMD EPYC).", "r²SCAN+rVV10 single point with independent-particle optics (7 atoms, 108 k-points, 65 bands, k·p interpolation between the k-points): 31 s on 4 vCPUs (AMD EPYC).", "r²SCAN+rVV10 single point with independent-particle optics (7 atoms, 108 k-points, 1 k-point for the optics, 13 empty bands): 21 s on 4 vCPUs (AMD EPYC).", "Together these used 6.9 vCPU-minutes."]}}